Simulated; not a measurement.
{"formula": "Ag3NSeO3", "space_group": "R3c", "property": "point defect", "of": {"defect": "N on O's site"}, "method": {"name": "HSE06 supercell at one k-point, with the atoms held where r²SCAN left them after a search in PBEsol, and corrected for its size", "program": "VASP 6.6.1, with our DFT code for the band gap and the permittivities, and pydefect 0.10.1 for the correction", "known_error": "This sort of defect wasn't checked systematically, but donors' levels deeper than 0.1 eV were 0.3 eV from measured ones on average, and anion vacancies' 0.5 eV."}, "notes": ["Charges from +1 to −1 were calculated, in a supercell of 64 atoms whose images lie 10.5 Å apart. There, at one mean-value k-point, away from Γ, VASP relaxed nine defect structures with PBEsol, and then, with r²SCAN, the best at each charge that the defect held. A relaxation stops, often at its first step in the second functional, once it is predicted to gain under 4 meV more in the first or 8 meV in the second, and that gain is counted. One that runs out of steps may have up to 50 meV left. The size correction (after Kumagai and Oba) uses a static permittivity of 8.1 to 10.6 by axis.", "Only the nearest neighbours are listed, so longer bonds may be left out.", "The remaining notes are on the crystal's structure and ground state.", "r²SCAN puts Cu's and Ag's filled d levels too high, so such a compound's gap is typically 0.8 to 1.5 eV too narrow, and can close."], "caution": "Some of these results are doubtful; see the notes after them.", "values": {"host_band_gap_eV": 1.85, "stable_charges": [0, -1], "transition_levels": [{"charges": "0/-1", "above_valence_band_eV": 0.9, "below_conduction_band_eV": 0.95}]}, "structure": {"cell": {"a": 8.462, "c": 11.555}, "sites": [["Ag", "18b", 0.0609, 0.2614, 0], ["N", "6a", 0, 0, 0.068], ["Se", "6a", 0, 0, 0.2174], ["O", "18b", 0.0733, 0.2086, 0.2726]], "relaxed_in": "r²SCAN", "starting_structure": "a measured one from the Crystallography Open Database"}, "ground_state": {"method": "r²SCAN", "program": "our DFT code", "energy_above_hull_meV_per_atom": 327, "magnetic_order": "none"}, "notes_on_the_results": {"notes": ["VASP then ran HSE06 on three of the defect's structures and on the perfect cell, with the atoms held. Those are the states that were stable in r²SCAN or might become so, and the hybrid hasn't tested any other charge. The valence-band top is the perfect cell's highest level, moved by r²SCAN's step from its k-point to the true top, and the gap of 1.9 eV is HSE06's by our DFT code.", "As the Fermi level rises through the gap, the defect's charge goes from 0 to −1. (0/−1) lies 0.90 eV above the valence-band top and 0.95 eV below the conduction-band bottom. No positive state was found to be stable in the gap.", "Counting from the valence-band top, the study from r²SCAN's energies, in the same gap, has (0/−1) at 1.15 eV.", "At a charge of −1, it has 1 Se at 1.72 Å and 3 Ag at 2.13 to 2.33 Å, where O had 1 Se at 1.68 Å and 1 Ag at 2.18 Å. At a charge of 0, with one unpaired electron and 57% of the atoms' spin on one N and one Ag, it has 1 Se at 1.75 Å and 2 Ag at 2.14 to 2.30 Å, where O had 1 Se at 1.68 Å and 1 Ag at 2.18 Å.", "At a charge of 0, HSE06 leaves a force of 0.8 eV/Å, net of any in the perfect cell, on an atom, so that state might gain up to some tenths of an eV by relaxing."]}, "run_times": {"this_property": ["Our DFT code, r²SCAN single point (16 atoms, 50 k-points): 12 s on 4 vCPUs (AMD EPYC).", "Our DFT code, HSE06 single point (16 atoms, 80 k-points): 56 s on 16 vCPUs (AMD EPYC).", "Our DFT code, r²SCAN single point with band energies (16 atoms, 108 k-points, bands at 4 k-points): 10 s on 4 vCPUs (AMD EPYC).", "Our DFT code, r²SCAN DFPT Γ-point phonons, permittivity and Born charges with their ground state (16 atoms, 108 k-points, further k-points of its own for the field's response): 1.9 min on 16 vCPUs (AMD EPYC).", "pydefect, finite-size charge corrections, 15 runs: 2 to 3 s each on 4 vCPUs, summing to 38 s.", "Its runs, timed or not, include those on the perfect crystal, and the semilocal search for the defect's structures."]}}